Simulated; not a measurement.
{"formula": "TiAt2O7", "space_group": "Cmcm", "property": "electric field gradients and quadrupole couplings", "method": {"name": "r²SCAN", "program": "dft", "known_error": "In our tests on 74 crystals, 83 quadrupole couplings of various elements lay typically 10% from the measured ones, and within 25% four times in five, though small ones can be far off."}, "notes": ["The gradients are for atoms at rest. Vzz is the tensor's principal value of largest size. A coupling is the size of eQVzz/h, for the isotope's tabulated quadrupole moment Q (Stone, IAEA, INDC(NDS)-0833, 2021). A site's number counts its element's sites in the structure's order.", "Spin–orbit coupling is left out, which can move the gradients at and beside At. In our tests it moved some heavy elements' by next to nothing, and Bi's in Bi₂Se₃ by over half.", "We haven't compared a gradient at At with measurement, so the known error doesn't cover it.", "The remaining notes are on the crystal's structure and ground state.", "Nearly all the compounds of At from which the hull is built are copies of like elements' compounds, so a missing competing phase is likelier than usual.", "Spin–orbit coupling, left out unless a result names it, is strong in At. In our r²SCAN tests it raised four astatides' formation energies by 0.2 eV per At atom, lowered KAtF₄'s by as much, and narrowed the astatides' gaps by up to 0.9 eV.", "The gap in r²SCAN is typically 20 to 30% too narrow, by our tests.", "With spin–orbit coupling a gap in r²SCAN is usually too narrow, so it needn't be nearer the real one than the gap without."], "values": {"sites": {"Ti": {"Vzz_1e21_V_per_m2": -5.73, "asymmetry": 0.07, "Vzz_axis": "towards a neighbouring O", "isotope": "49Ti", "quadrupole_coupling_size_MHz": 34.2, "highest_NQR_line_MHz": 7.33}, "At": {"Vzz_1e21_V_per_m2": -66.3, "asymmetry": 0.67}, "O1": {"Vzz_1e21_V_per_m2": 1.48, "asymmetry": 0.54, "isotope": "17O", "quadrupole_coupling_size_MHz": 0.917, "highest_NQR_line_MHz": 0.262}, "O2": {"Vzz_1e21_V_per_m2": 12.9, "asymmetry": 0.27, "isotope": "17O", "quadrupole_coupling_size_MHz": 7.99, "highest_NQR_line_MHz": 2.36}, "O3": {"Vzz_1e21_V_per_m2": 11.3, "asymmetry": 0.61, "isotope": "17O", "quadrupole_coupling_size_MHz": 7.01, "highest_NQR_line_MHz": 1.98}}}, "structure": {"cell": {"a": 10.209, "b": 7.859, "c": 7.217}, "sites": [["Ti", "4a", 0, 0, 0], ["At", "8g", 0.2372, 0.2592, 0.25], ["O", "4c", 0, 0.0759, 0.25], ["O", "8g", 0.1803, 0.5328, 0.25], ["O", "16h", 0.1368, 0.1737, 0.5471]], "relaxed_in": "r²SCAN", "starting_structure": "a guess, made by putting other elements into another crystal's structure, with its cell estimated from like compounds, by learned potentials and a fit to DFT's volumes"}, "ground_state": {"method": "r²SCAN", "program": "dft", "energy_above_hull_meV_per_atom": 1, "magnetic_order": "none"}, "notes_on_the_results": {"notes": ["Among the atoms of Ti, Vzz lies along 2 different directions.", "The remaining notes are on the crystal's structure and ground state.", "The crystal's relaxation began in space group Cmc2_1 with 20 atoms in the primitive cell, and ended within 0.03 Å of the higher symmetry of space group Cmcm."]}, "run_times": {"this_property": ["r²SCAN single point with electric field gradients (20 atoms, 144 k-points): 36 s on 4 vCPUs (Intel Xeon)."]}}